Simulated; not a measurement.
{"formula": "C2H10As2N2O4", "space_group": "C2/c", "property": "refractive index and optical absorption", "method": {"name": "r²SCAN+rVV10 by independent particles, moved to HSE06's gap, without excitons, local fields, phonons or spin–orbit coupling", "program": "dft", "known_error": "In our tests on 54 crystals with direct gaps over 1.2 eV, it missed the refractive index measured below the gap by 3% on average, while Abbe numbers were about a quarter too high, and absorption near the edge was often only half the measured."}, "notes": ["Local fields would lower the index and the absorption most for light polarised perpendicular to its chains.", "The remaining notes are on the crystal's structure and ground state.", "The gap in r²SCAN+rVV10 is typically 20 to 30% too narrow, by our tests."], "values": {"refractive_index_at_long_wavelengths": 1.71, "electronic_permittivity": 2.92, "refractive_index_at_589_nm": 1.74, "refractive_index_at_589_nm_by_polarisation": {"at 6° from a": 1.69, "nearly perpendicular to the ab plane": 1.76, "along b": 1.76}, "birefringence_at_long_wavelengths": 0.065, "birefringence_at_589_nm": 0.072, "abbe_number": 36, "onset_of_direct_absorption_at_1_per_μm_eV": 4.83, "onset_above_band_gap_eV": 0.06, "onset_of_direct_absorption_at_10_per_μm_eV": 5.57, "direct_absorption_at_589_nm_per_μm": 0, "efficiency_of_an_ideal_solar_cell_0.5_μm_thick_by_direct_absorption_percent": 0.0}, "structure": {"cell": {"a": 17.807, "b": 4.656, "c": 12.819, "beta": 133.5}, "sites": [["C", "8f", 0.0412, 0.0017, 0.2473], ["H", "8f", 0.034, 0.1871, 0.6904], ["H", "8f", 0.0343, 0.193, 0.1918], ["H", "8f", 0.1514, 0.1834, 0.451], ["H", "8f", 0.1517, 0.1881, 0.9489], ["H", "8f", 0.2048, 0.0024, 0.401], ["As", "8f", 0.1661, 0.4746, 0.1547], ["O", "8f", 0.1612, 0.4979, 0.5163], ["O", "8f", 0.2008, 0.0973, 0.1981], ["N", "8f", 0.1438, -0.0003, 0.3956]], "relaxed_in": "r²SCAN+rVV10", "starting_structure": "a measured one from the Crystallography Open Database"}, "ground_state": {"method": "r²SCAN+rVV10", "program": "dft", "energy_above_hull_meV_per_atom": 93, "magnetic_order": "none"}, "notes_on_the_results": {"notes": ["Every transition is moved up by 0.88 eV, which makes the least direct gap 4.83 eV, as in HSE06. The band gap in HSE06 is 4.77 eV, and without phonons nothing is absorbed between the two.", "The transition across r²SCAN+rVV10's least direct gap, at Γ, is weak: its Kane energy 2|p|²/m is 0.43 eV, as a mean over polarisations. The first transition at that point whose mean Kane energy is 1 eV or more lies 1.04 eV higher.", "Some polarisation reaches 1 per μm at 4.83 eV, and at 5.07 eV all of them do, a spread of 0.25 eV. The first polarisation lies along b and the last along c, 90° apart.", "Up to 12 eV, the mean ε₂, smoothed, has peaks of 2.2 at 7.2 eV and 2.7 at 9.6 eV.", "The onsets share the error of HSE06's gap. In our tests on crystals other than halides to which it gave 4 to 6 eV, HSE06 missed 14 measured band gaps by 0.4 eV on average, nearly always too narrow, and 28 edges of absorption by as much, either way."]}, "run_times": {"this_property": ["HSE06 single point with band energies (40 atoms, 24 k-points, bands at 6 k-points): 38 s on 16 vCPUs (AMD EPYC).", "r²SCAN+rVV10 single point with independent-particle optics, 2 runs (40 atoms, 48 k-points): 19 s (1 k-point for the optics, 60 empty bands) and 6.2 min (95 empty bands) on 16 vCPUs (AMD EPYC).", "Together these used 1.9 vCPU-hours."]}}